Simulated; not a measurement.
{"subject": "a clean grain boundary", "material": "Mo (bcc)", "boundary": "Σ79 (10 7 3)[-111] symmetric tilt boundary", "method": "Plane-wave PAW DFT in our DFT code, at 0 K, without vibrations or spin–orbit coupling. The cell is a periodic bicrystal of 146 atoms, with two equivalent boundaries about 19 Å apart. r²SCAN relaxed its atoms (to 0.01 eV/Å, from a shaken start in place of the program's test for saddles) and its third vector, with the other two held at r²SCAN's bulk lattice. The boundary's energy is the bicrystal's excess over the perfect crystal, on the same k-points in the plane. The work of separation is the energy to part one boundary into two faces in the same repeat, so it has no plastic work and no larger reconstruction. The faces are as the cut leaves them, and may keep part of the boundary. r²SCAN relaxed the faces on a coarser mesh, and their energy is on the bicrystal's. The values in PBEsol and RPBE are single points on r²SCAN's structures, scaled evenly to each method's own bulk volume. The bicrystal's mesh has 54 k-points, a Gaussian smearing of 0.15 eV is extrapolated to none, and the smooth cutoff's middle is 450 eV in r²SCAN, 450 eV in PBEsol and 450 eV in RPBE. The search for lower electronic states was on for these energies.", "search": "Potentials only proposed the structures. 1,276 trials, many with annealing, varied the grains' slide and the boundary's number of atoms, in one coincidence cell alone. Most ran on the learned potential NEP89, and the learned potential PET-MAD ranked the best. The first two searches, which were independent, ended on the same energy. r²SCAN relaxed 4 candidates, and this is the lowest that ended soundly, or the simplest within 0.003 J/m² plus 0.7% of it. The cut is the weakest that the potential found among 85 flat and wavy ones, with the two weakest compared in r²SCAN.", "lab_check": "This sort missed its lab check, of clean boundaries in metals. The median of three of our higher-energy boundaries stood for a polycrystal. The energies were measured hot, and ours are at 0 K. Works of separation are unchecked.", "our_tests": "These are of samples from all our crystals. Of 62 boundaries searched again, about three times as long and from other seeds, 4 fell by 3 to 5% in energy and no other by over 1%. In 30, grains 1.7 times as thick changed the energy by 1.3% on average (at most 6.5%), and the excess volume by 0.03 Å (10% of its mean). Relaxing 13 again, with no symmetry and the program's own tolerances and test for saddles, left 12 within 0.5%, while one grain of the other transformed. On six, VASP's r²SCAN was within 3% of our DFT code's in the work of separation, and in the energy within 4%, or 0.003 J/m² for a twin of 0.02.", "geometry": {"relation": "The upper grain is the lower one turned by 180° about the boundary's normal.", "disorientation_deg": 34.0, "lower_grain's_directions": {"x": "[-111]", "y": "[4 -13 17]"}, "r²SCAN_lattice_constants_A": [3.151, 3.151, 3.151], "in_series": ["symmetric tilt about [-111], at 34.0° (the tilt angle, which is 0° on (110))"]}, "boundary_energy_J_m2": {"r²SCAN": 2.104, "PBEsol": 2.072, "RPBE": 1.891}, "work_of_separation_J_m2": {"r²SCAN": 4.34, "PBEsol": 4.6, "RPBE": 3.72}, "agreement": "The methods agree on the sign of the boundary's energy, and span 10% of r²SCAN's value. The methods agree on the sign of the work of separation, and span 20% of r²SCAN's value.", "r²SCAN_plain_faces": {"about": "r²SCAN relaxed the perfect crystal's slab, 14 Å thick or more and in its smallest repeat, at the flat cut on this plane that the potential found weakest. Where the grains' planes differ, it's the mean of their two slabs. The work to those faces is the work of that cleaving less the boundary's energy.", "work_of_cleaving_the_perfect_crystal_J_m2": 6.49, "work_of_separation_to_those_faces_J_m2": 4.38}, "r²SCAN_form": {"about": "A bond joins atoms within 3.8 Å. An atom is disturbed if its nearest shells, of twelve or more atoms, lie, as a root mean square, over a tenth of the shortest bond from their places in either grain. A hole's radius is the distance from its middle to the nearest nucleus. Counts are for one boundary.", "excess_volume_A3_per_A2": 0.26, "repeat_in_coincidence_cells": 1, "repeat's_area_A2": 62.4, "the_boundary's_plane_is": "a glide plane", "disturbed_atoms_per_nm2": 28.8, "net_bonds_missing_per_nm2": 6.4, "bonds_cut_in_separation_per_nm2": 57.7, "shortest_distances_A": {"bicrystal": {"Mo–Mo": 2.42}, "bulk": {"Mo–Mo": 2.73}}, "roomiest_hole's_radius_A": {"bicrystal": 2.13, "bulk": 1.76}}, "r²SCAN_sites": {"about": "The 12 most disturbed of the boundary's unlike sites, and then the bulk's.", "columns": ["element", "height_over_the_boundary_A", "in_each_repeat", "bonds", "shortest_bond_A", "mean_bond_A", "voronoi_volume_A3", "bader_charge_e"], "rows": [["Mo", 0.62, 2, 12, 2.52, 2.86, 15.8, -0.17], ["Mo", 0.57, 2, 12, 2.42, 2.82, 15.0, -0.15], ["Mo", 0.67, 2, 14, 2.58, 2.98, 16.8, -0.01], ["Mo", 1.02, 2, 15, 2.69, 3.1, 18.2, 0.07], ["Mo", 0.91, 2, 15, 2.65, 3.05, 17.5, 0.11], ["Mo", 1.72, 2, 14, 2.42, 2.99, 16.0, -0.05], ["Mo", 1.76, 2, 14, 2.52, 3.01, 16.6, -0.03], ["Mo", 2.41, 2, 13, 2.58, 2.94, 16.8, -0.02], ["Mo", 2.3, 2, 13, 2.57, 2.9, 16.3, 0.02], ["Mo", 2.05, 2, 14, 2.56, 2.93, 15.6, -0.01], ["Mo", 2.87, 2, 14, 2.58, 2.9, 15.4, 0.02], ["Mo", 3.27, 2, 14, 2.7, 2.91, 15.8, 0.03], ["Mo", "bulk", null, 14, 2.73, 2.91, 15.6, 0.0]]}, "r²SCAN_other_forms": [{"repeat_in_coincidence_cells": 1, "boundary_energy_J_m2": 2.137, "excess_volume_A3_per_A2": 0.25}, {"repeat_in_coincidence_cells": 1, "boundary_energy_J_m2": 2.179, "excess_volume_A3_per_A2": 0.26}], "r²SCAN_structure": {"about": "The relaxed bicrystal, in Cartesian Å. One boundary lies at z = 18.56, and the other at about 0.", "cell": [[2.729, 0.0, 0.0], [-0.91, 22.866, 0.0], [0.0, 0.0, 37.114]], "atoms": ["Mo 0.58 21.88 0.57", "Mo 1.44 15.03 0.62", "Mo 2.34 8.20 0.67", "Mo 0.68 1.51 0.91", "Mo 0.64 17.57 1.02", "Mo 1.71 10.85 1.72", "Mo -0.13 4.04 1.76", "Mo -0.23 19.96 2.05", "Mo 0.66 13.25 2.30", "Mo 1.55 6.46 2.41", "Mo 1.55 22.53 2.87", "Mo -0.27 15.72 3.01", "Mo 0.69 8.87 3.27", "Mo 1.59 2.11 3.46", "Mo 1.59 18.12 3.70", "Mo -0.22 11.36 4.10", "Mo 0.68 4.57 4.22", "Mo 0.67 20.60 4.53", "Mo 1.58 13.83 4.79", "Mo -0.22 7.00 4.99", "Mo 0.66 0.23 5.29", "Mo 0.67 16.28 5.52", "Mo 1.60 9.46 5.78", "Mo 2.50 2.69 5.99", "Mo -0.22 18.73 6.25", "Mo 0.68 11.94 6.56", "Mo 1.59 5.15 6.75", "Mo 1.59 21.20 7.02", "Mo -0.23 14.40 7.29", "Mo 0.69 7.59 7.52", "Mo 1.58 0.81 7.77", "Mo 1.59 16.86 8.02", "Mo -0.22 10.05 8.29", "Mo 0.68 3.27 8.51", "Mo 0.68 19.32 8.77", "Mo 1.59 12.51 9.05", "Mo -0.23 5.72 9.28", "Mo -0.23 21.78 9.51", "Mo 0.68 14.98 9.79", "Mo 1.60 8.17 10.05", "Mo 2.49 1.39 10.27", "Mo -0.23 17.44 10.53", "Mo 0.69 10.63 10.79", "Mo 1.58 3.85 11.03", "Mo 1.59 19.89 11.27", "Mo -0.22 13.10 11.54", "Mo 0.68 6.29 11.81", "Mo 0.68 22.36 12.00", "Mo 1.59 15.57 12.30", "Mo -0.23 8.74 12.57", "Mo 0.67 1.97 12.77", "Mo 0.70 18.02 13.04", "Mo 1.62 11.20 13.27", "Mo 2.50 4.43 13.57", "Mo -0.21 20.46 13.77", "Mo 0.70 13.70 14.03", "Mo 1.60 6.86 14.33", "Mo 2.49 0.07 14.46", "Mo -0.23 16.18 14.86", "Mo 0.68 9.32 15.10", "Mo 1.58 2.57 15.29", "Mo 1.64 18.58 15.54", "Mo -0.19 11.77 15.69", "Mo 0.73 4.98 16.15", "Mo 0.70 21.05 16.26", "Mo 1.59 14.34 16.51", "Mo 2.41 7.39 16.80", "Mo 0.56 0.59 16.84", "Mo 0.72 16.73 17.53", "Mo 1.59 9.92 17.65", "Mo -0.06 3.24 17.88", "Mo -0.07 19.27 17.93", "Mo 0.79 12.42 17.99", "Mo 1.24 0.99 19.13", "Mo 0.38 7.83 19.18", "Mo -0.52 14.67 19.23", "Mo 1.14 21.35 19.47", "Mo 1.18 5.30 19.58", "Mo 0.11 12.02 20.28", "Mo 1.95 18.82 20.31", "Mo 2.04 2.91 20.60", "Mo 1.16 9.62 20.86", "Mo 0.27 16.41 20.97", "Mo 0.27 0.34 21.43", "Mo 2.09 7.14 21.57", "Mo 1.13 14.00 21.83", "Mo 0.23 20.75 22.02", "Mo 0.23 4.75 22.25", "Mo 2.04 11.51 22.66", "Mo 1.14 18.29 22.78", "Mo 1.15 2.27 23.08", "Mo 0.24 9.03 23.35", "Mo 2.04 15.86 23.55", "Mo 1.16 22.64 23.85", "Mo 1.15 6.58 24.07", "Mo 0.22 13.41 24.34", "Mo -0.68 20.17 24.55", "Mo 2.04 4.14 24.81", "Mo 1.14 10.93 25.12", "Mo 0.22 17.72 25.31", "Mo 0.23 1.67 25.58", "Mo 2.05 8.46 25.85", "Mo 1.13 15.28 26.08", "Mo 0.24 22.06 26.33", "Mo 0.23 6.00 26.58", "Mo 2.04 12.82 26.85", "Mo 1.14 19.60 27.07", "Mo 1.13 3.55 27.33", "Mo 0.22 10.35 27.61", "Mo -0.68 17.15 27.84", "Mo 2.05 1.08 28.07", "Mo 1.14 7.88 28.35", "Mo 0.22 14.70 28.60", "Mo -0.67 21.48 28.82", "Mo 2.05 5.43 29.09", "Mo 1.12 12.24 29.35", "Mo 0.24 19.02 29.59", "Mo 0.23 2.97 29.82", "Mo 2.04 9.77 30.10", "Mo 1.14 16.58 30.36", "Mo 1.14 0.51 30.56", "Mo 0.23 7.29 30.86", "Mo 2.05 14.13 31.12", "Mo 1.15 20.89 31.33", "Mo 1.12 4.85 31.60", "Mo 0.20 11.66 31.83", "Mo -0.68 18.44 32.12", "Mo 2.03 2.40 32.33", "Mo 1.12 9.16 32.59", "Mo 0.22 16.01 32.89", "Mo -0.67 22.79 33.01", "Mo 2.05 6.68 33.42", "Mo 1.14 13.55 33.65", "Mo 0.24 20.30 33.85", "Mo 0.18 4.29 34.10", "Mo 2.01 11.09 34.24", "Mo 1.09 17.89 34.70", "Mo 1.12 1.82 34.81", "Mo 0.23 8.52 35.07", "Mo -0.59 15.48 35.36", "Mo 1.25 22.28 35.39", "Mo 1.10 6.14 36.09", "Mo 0.23 12.94 36.20", "Mo 1.88 19.63 36.44", "Mo 1.89 3.60 36.49", "Mo 1.03 10.45 36.55"]}, "run_times": ["search for the boundary's low forms, on the learned potential NEP89 (in LAMMPS) and the learned potential PET-MAD, 2 runs: 531 to 545 s each on 16 vCPUs (AMD EPYC).", "r²SCAN relaxation of the bulk, in our DFT code (1 atoms): 12 s on 16 vCPUs (AMD EPYC).", "r²SCAN relaxation of one form of the boundary, with single points of it and of the perfect crystal, in our DFT code, 4 runs (144 to 146 atoms): 357 to 1,232 s each on 32 vCPUs (AMD EPYC, Intel Xeon).", "r²SCAN single points of the bicrystal and the perfect crystal, in our DFT code, 3 runs (146 atoms): 74 to 136 s each on one H100.", "search for the weakest cut, on the learned potential PET-MAD (146 atoms): 67 s on 16 vCPUs (AMD EPYC).", "r²SCAN relaxation and single point of the cleaved cell, in our DFT code, 2 runs (146 atoms): 6,252 to 6,443 s each on 32 vCPUs (Intel Xeon).", "PBEsol relaxation of the bulk, in our DFT code (1 atoms): 13 s on 16 vCPUs (AMD EPYC).", "PBEsol single points of the bicrystal and the perfect crystal, in our DFT code (146 atoms): 63 s on one H100.", "PBEsol single point of the cleaved cell, in our DFT code (146 atoms): 2,246 s on 32 vCPUs (Intel Xeon).", "RPBE relaxation of the bulk, in our DFT code (1 atoms): 13 s on 16 vCPUs (AMD EPYC).", "RPBE single points of the bicrystal and the perfect crystal, in our DFT code (146 atoms): 67 s on one H100.", "RPBE single point of the cleaved cell, in our DFT code (146 atoms): 3,703 s on 32 vCPUs (Intel Xeon).", "search for the perfect crystal's weakest flat cut, on the learned potential PET-MAD (56 atoms): 30 s on 8 vCPUs (AMD EPYC).", "r²SCAN relaxation and single point of the cleaved cell, in our DFT code (56 atoms): 723 s on 16 vCPUs (Intel Xeon)."]}